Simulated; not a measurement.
{"formula": "Ca2MnVO6", "space_group": "P2_1/m", "property": "electronic permittivity and Born charges", "method": {"name": "HSE06 perturbation theory, with the ions held, on the structure from r²SCAN+U (U = 1.7 eV on Mn and 1 eV on V), in its magnetic order", "program": "dft", "known_error": "In our tests of HSE06 on 15 magnetic insulators, beside four in which it gave no value or didn't finish, the electronic permittivity was typically 6% from the measured one, and no crystal's mean error was much over 10%, except in two compounds of Eu, whose values were 20 and 51% too high."}, "notes": ["The indices and the reflectance, at normal incidence, hold well below the gap and above the vibrations, and the polarisability is by Clausius and Mossotti's relation. A single permittivity is a mean over directions, and the single index and the reflectance follow from the mean electronic permittivity. The principal indices are listed lowest first, and the birefringence is their spread.", "Tensors have x along a and y in the plane of a and b, and a Born tensor is that of the atom at its site's listed position, with a row for each direction of the field. An element's sites are numbered in the structure's order.", "The remaining notes are on the crystal's structure and ground state.", "In our tests on oxides, the gap in r²SCAN with a U missed measured ones by 0.5 eV on average, and was about as often too wide as too narrow.", "r²SCAN+U can choose the wrong magnetic order, or give one to a crystal that really has none."], "caution": "Some of these results are doubtful; see the notes after them.", "values": {"electronic_permittivity": 5.93, "refractive_index": 2.44, "principal_refractive_indices": [2.364, 2.458, 2.484], "birefringence": 0.12, "reflectance_below_the_gap": 0.175, "electronic_polarisability_Å3_per_formula_unit": 16.2, "electronic_permittivity_tensor": [[5.79, 0, 0.23], [0, 6.17, 0], [0.23, 0, 5.84]], "born_charges_e": [{"site": "Ca1", "mean": 2.45, "tensor": [[3.11, 0, 0.42], [0, 2.4, 0], [-0.03, 0, 1.84]]}, {"site": "Ca2", "mean": 2.44, "tensor": [[1.91, 0, -0.22], [0, 2.39, 0], [-0.23, 0, 3.02]]}, {"site": "Mn", "mean": 4.36, "tensor": [[4.36, 0.4, 0.14], [-0.62, 4.51, 0.24], [1.1, 0.16, 4.21]]}, {"site": "V", "mean": 8.2, "tensor": [[7.14, -0.74, 0.7], [0.92, 9.57, 0.44], [0.14, -0.46, 7.91]]}, {"site": "O1", "mean": -3.3, "tensor": [[-1.61, 0, -0.14], [0, -6.89, 0], [-0.01, 0, -1.39]]}, {"site": "O2", "mean": -2.67, "tensor": [[-1.91, 0, 0.09], [0, -4.3, 0], [-0.12, 0, -1.81]]}, {"site": "O3", "mean": -2.82, "tensor": [[-3.58, 0.09, 1.24], [0.16, -2.03, -0.16], [1.25, -0.02, -2.85]]}, {"site": "O4", "mean": -2.92, "tensor": [[-2.93, 0.11, -1.74], [-0.01, -1.8, 0.15], [-1.68, 0.28, -4.03]]}]}, "structure": {"cell": {"a": 5.352, "b": 7.405, "c": 5.499, "beta": 93.03}, "sites": [["Ca", "2e", 0.0052, 0.25, 0.4448], ["Ca", "2e", 0.4903, 0.25, 0.9519], ["Mn", "2a", 0, 0, 0], ["V", "2d", 0.5, 0, 0.5], ["O", "2e", 0.5794, 0.25, 0.5197], ["O", "2e", 0.9226, 0.25, 0.0143], ["O", "4f", 0.2293, 0.0395, 0.6846], ["O", "4f", 0.2985, 0.041, 0.2118]], "relaxed_in": "r²SCAN+U (U = 1.7 eV on Mn and 1 eV on V)", "starting_structure": "a guess, made by putting other elements into a known structure and scaling its cell"}, "ground_state": {"method": "r²SCAN+U", "program": "dft", "energy_above_hull_meV_per_atom": 65, "magnetic_order": "antiferromagnetic"}, "notes_on_the_results": {"notes": ["Where the gap without exact exchange is narrow or closed, as it is here, HSE06's electronic permittivity can be far off.", "The structure's stability wasn't tested in HSE06. In r²SCAN+U a vibration at Γ is imaginary, at 336i cm⁻¹."]}, "run_times": {"this_property": ["HSE06 single point (40 atoms, 16 k-points, spin-polarised): 12 min on 16 vCPUs (Intel Xeon).", "HSE06 DFPT permittivity and Born charges with their ground state (40 atoms, 16 k-points, spin-polarised): 1.7 h on 32 vCPUs (Intel Xeon).", "Together these used 56 vCPU-hours."]}}